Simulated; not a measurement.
{"formula": "Zr3NiIr2Zn2Al", "space_group": "Amm2", "property": "relaxed structure and formation energy", "method": {"name": "r²SCAN", "program": "dft", "known_error": "On alloys and other crystals with few anions or none in our tests, it missed measured formation enthalpies by 0.05 eV per atom and volumes by 1.5% on average. Its competing phases and elements may have used any of our builds. Put on one zero, their energies agreed within 0.13 meV per atom in nine of ten, but about one magnetic run in fifty ended in another state."}, "notes": ["A learned potential took the relaxation's first steps, and DFT finished it. No distortion of lower symmetry was looked for, except any that an order of spins or orbitals brings, so the crystal may be unstable against one.", "The values with spin–orbit coupling rest on a further run, with no atom moved. All the others leave it out.", "The hull is built from a list of measured and predicted phases of these elements, in the same method. Most of those were relaxed by a learned potential and then loosely by DFT, which in a few left the potential's cell as it was.", "In our tests the cohesive energies of 22 transition metals missed by 0.4 eV per atom on average, and a compound carries its elements' errors in proportion.", "The states at the Fermi level are averaged over about 0.1 eV.", "A label such as Zr1 counts that element's sites, in the structure's order.", "Our list of phases has no other structure of this formula, so none was compared."], "structure": {"cell": {"a": 3.408, "b": 12.393, "c": 7.07}, "sites": [["Zr", "2a", 0, 0, 0], ["Zr", "4d", 0, 0.204, 0.4042], ["Ni", "2a", 0, 0, 0.5985], ["Ir", "4e", 0.5, 0.1635, 0.1078], ["Zn", "4e", 0.5, 0.126, 0.7265], ["Al", "2b", 0.5, 0, 0.3583]], "relaxed_in": "r²SCAN", "before_relaxation": {"source": "a calculated one from the Open Quantum Materials Database", "space_group": "Amm2", "cell": {"a": 3.488, "b": 12.39, "c": 7.072}, "sites": [["Zr", "2a", 0, 0, 0], ["Zr", "4d", 0, 0.2038, 0.4009], ["Ni", "2a", 0, 0, 0.5943], ["Ir", "4e", 0.5, 0.1636, 0.1058], ["Zn", "4e", 0.5, 0.1254, 0.7247], ["Al", "2b", 0.5, 0, 0.3557]]}}, "values": {"formation_energy_eV_per_atom": -0.736, "energy_above_hull_meV_per_atom": 30, "cohesive_energy_eV_per_atom": 5.46, "band_gap_eV": 0.0, "states_at_fermi_level_per_eV_per_atom": 0.75, "unenhanced_sommerfeld_coefficient_mJ_per_K2_per_mol_of_atoms": 1.78, "density_g_per_cm3": 9.72, "volume_Å3_per_atom": 16.59, "magnetic_order": "none", "formation_energy_with_spin_orbit_eV_per_atom": -0.736, "band_gap_with_spin_orbit_eV": 0.0, "states_at_fermi_level_with_spin_orbit_per_eV_per_atom": 0.71, "dimensions_of_bonding": 3, "is_polar": true, "nearest_neighbours_Å": {"Ni–Al": 2.41, "Ni–Zn": 2.48, "Ir–Al": 2.69, "Zr–Ir": 2.75}, "neighbours": {"Zr1": "4 Ir at 2.76 Å, 1 Ni at 2.84 Å, 4 Zn at 3.01 Å, 2 Al at 3.05 Å and 2 Zr at 3.41 Å", "Zr2": "4 Ir (2 at 2.75 and 2 at 2.77 Å), 1 Ni at 2.88 Å, 4 Zn (2 at 2.99 and 2 at 3.01 Å), 2 Al at 3.07 Å and 2 Zr at 3.41 Å", "Ni": "2 Al at 2.41 Å, 4 Zn at 2.48 Å and 3 Zr (1 at 2.84 and 2 at 2.88 Å)", "Ir": "1 Al at 2.69 Å, 2 Zn at 2.74 Å and 6 Zr (2 at 2.75, 2 at 2.76 and 2 at 2.77 Å)", "Zn": "2 Ni at 2.48 Å (87° apart), 2 Ir at 2.74 Å and 6 Zr (2 at 2.99 and 4 at 3.01 Å)", "Al": "2 Ni at 2.41 Å (90° apart), 2 Ir at 2.69 Å, 2 Zn at 3.04 Å and 6 Zr (2 at 3.05 and 4 at 3.07 Å)"}, "shortest_distances_of_other_pairs_Å": {"Zn–Zn": 3.12, "Ni–Ni": 3.41, "Ir–Ir": 3.41, "Al–Al": 3.41}, "lowest_mixture_of_other_formulas": [{"formula": "ZrIrZn", "space_group": "Cmcm", "share_of_atoms": 0.667, "formation_energy_eV_per_atom": -0.81, "structure_is_from": "Alexandria"}, {"formula": "ZrNiAl", "space_group": "P-62m", "share_of_atoms": 0.333, "formation_energy_eV_per_atom": -0.677, "structure_is_from": "the Materials Project"}], "energy_above_that_mixture_meV_per_atom": 30}, "notes_on_the_results": {"notes": ["The formation energy is relative to ω-Zr (lower in r²SCAN than its usual form), ferromagnetic fcc Ni, fcc Ir, hcp Zn and fcc Al.", "No lower state came from starting with parallel spins."]}, "run_times": {"relaxation_and_ground_state": ["The learned potential PET-OMat, first guess at the structure, which DFT may not use (9 atoms): 10 s on 4 vCPUs (AMD EPYC).", "r²SCAN single point, 5 runs (9 atoms): from 14 s (210 k-points, light settings) to 30 s (600 k-points) on 4 vCPUs (AMD EPYC), summing to 1.8 min.", "r²SCAN relaxation (9 atoms, 256 k-points, 6 steps): 14 s on 16 vCPUs (AMD EPYC).", "r²SCAN single point with band energies (9 atoms, 288 k-points, bands at 256 k-points): 13 s on 16 vCPUs (AMD EPYC).", "r²SCAN single point with density of states (9 atoms, 144 k-points, 1,152-point k-mesh for the density of states): 12 s on 16 vCPUs (AMD EPYC).", "r²SCAN+SOC single point with density of states (9 atoms, 144 k-points, 1,152-point k-mesh for the density of states): 43 s on 16 vCPUs (AMD EPYC).", "Together these used 30 vCPU-minutes."]}}